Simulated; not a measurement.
{"formula": "Rb2Li2ThTe4", "space_group": "C2/m", "property": "band gap", "method": {"name": "HSE06, without phonons or spin–orbit coupling, but for the values that name the coupling", "program": "dft", "known_error": "In our tests on 150 semiconductors to which it gave 1 to 4 eV, HSE06 missed the measured gap by 0.3 eV on average, and was up to about 1 eV too narrow in ionic ones."}, "notes": ["The change that spin–orbit coupling makes to the gap is from HSE06 made self-consistent with it.", "In our tests on 16 gaps under 4 eV, HSE06 with the coupling was 0.2 eV narrower than measured on average, and it can be 1 eV narrower in an ionic crystal.", "Coordinates of k are in the reciprocal axes of the conventional cell."], "structure": {"cell": {"a": 16.739, "b": 4.603, "c": 8.503, "beta": 109.98}, "sites": [["Rb", "4i", 0.1375, 0, 0.5643], ["Li", "4i", 0.3177, 0, 0.0115], ["Th", "2a", 0, 0, 0], ["Te", "4i", 0.1973, 0, 0.1775], ["Te", "4i", 0.4835, 0, 0.2407]], "relaxed_in": "r²SCAN+rVV10", "starting_structure": "a calculated one from the Alexandria database"}, "values": {"band_gap_eV": 2.06, "gap_type": "direct", "valence_top_at": "Γ", "conduction_bottom_at": "Γ", "least_direct_gap_eV": 2.06, "band_gap_with_spin_orbit_eV": 1.84, "least_direct_gap_with_spin_orbit_eV": 1.84}, "ground_state": {"method": "r²SCAN+rVV10", "program": "dft", "energy_above_hull_meV_per_atom": 0, "band_gap_eV": 1.81, "band_gap_with_spin_orbit_eV": 1.63, "magnetic_order": "none"}, "notes_on_the_results": {"notes": ["The conduction bands are as low at the zone-boundary point k = (1, 0, 0), to within 0.01 eV."]}, "run_times": {"this_property": ["HSE06 single point with band energies (9 atoms, 36 k-points, bands at 4 k-points): 16 s on 16 vCPUs (AMD EPYC).", "HSE06 single point (9 atoms, 16 k-points): 8 s on 16 vCPUs (AMD EPYC).", "HSE06+SOC single point (9 atoms, 16 k-points): 39 s on 16 vCPUs (AMD EPYC).", "Together these used 17 vCPU-minutes."]}}